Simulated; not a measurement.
{"formula": "Ti5In2Bi", "space_group": "I4/mmm", "property": "Bader charges", "method": {"name": "r²SCAN, with Bader's analysis of the density", "program": "our DFT code", "known_error": "In our tests on over 100 crystals, our DFT code's and VASP's mean charges of an element differed by 0.01 e in the median, and by about 0.3 e at most, in perchlorates, where our DFT code's match a calculation with all the electrons."}, "notes": ["Sites are numbered by element in the order of the structure's list, and are given only where an element's atoms differ by 0.05 e or more.", "A Bader charge is not an oxidation state: in a salt it's usually smaller, and in an alloy it also counts how the atoms share the space.", "Our own script averages the atoms' charges, and gives any maximum of the density on a bond between two like atoms of a non-metal or metalloid to those atoms.", "Electrons between the atoms, as in an electride, count as an atom's unless the density has a maximum there.", "The values leave out spin–orbit coupling."], "caution": "The crystal's structure or ground state is in some doubt; see the notes after the results.", "values": {"mean_charges_e": {"Ti": 0.66, "In": -0.87, "Bi": -1.57}, "charges_of_unlike_sites_e": {"Ti1": 0.49, "Ti2": 0.7}, "mean_basin_volumes_Å3": {"Ti": 14.7, "In": 24.4, "Bi": 29.6}}, "structure": {"cell": {"a": 4.195, "c": 17.24}, "sites": [["Ti", "2a", 0, 0, 0], ["Ti", "8g", 0, 0.5, 0.1236], ["In", "4e", 0, 0, 0.2485], ["Bi", "2b", 0, 0, 0.5]], "relaxed_in": "r²SCAN", "starting_structure": "a calculated one from the Alexandria database"}, "ground_state": {"method": "r²SCAN", "program": "our DFT code", "energy_above_hull_meV_per_atom": 36, "magnetic_order": "antiferromagnetic"}, "notes_on_the_results": {"notes": ["The remaining notes are on the crystal's structure and ground state.", "Only some starts reach its moments, and DFT often gives such a metal moments that the real one lacks, so this one's may not be real."]}, "run_times": {"this_property": ["Our DFT code, r²SCAN single point with Bader charges (16 atoms, 288 k-points, spin-polarised): 83 s on 16 vCPUs (AMD EPYC)."]}}